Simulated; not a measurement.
{"formula": "CsCO2F", "space_group": "P2_1/m", "property": "effective masses", "method": {"name": "r²SCAN without spin–orbit coupling or phonons, as the bare bands' conductivity masses, averaged over each edge's carriers at 300 K", "program": "The DFT code and BoltzTraP2 26.3.1", "known_error": "We have no test on bands as narrow as its holes', whose masses depend strongly on the functional, and whose real carriers often hop as small polarons, while in our tests the electrons' masses of 12 semiconductors were 8% off HSE06's."}, "notes": ["A carrier's mass is the harmonic mean over directions.", "The distance to the next band is the least at one k-point, among the states within 0.1 eV of the edge.", "A density-of-states mass gives the effective density of states at 300 K, and can lie under the conductivity mass where a band isn't parabolic.", "Values are capped at 50 mₑ. A heavier mass is only rough, and the interpolation's noise can make it far too light.", "Coordinates of k are in the reciprocal axes of the conventional cell.", "The remaining notes are on the crystal's structure and ground state.", "The gap in r²SCAN is typically 20 to 30% too narrow, by our tests."], "caution": "Some of these results are doubtful; see the notes after them.", "values": {"electron_mass_mₑ": 0.61, "electron_masses_by_direction_mₑ": {"at 12° from [101]": 0.52, "at 14° from [10−1]": 0.65, "along b": 0.68}, "electron_density_of_states_mass_mₑ": 0.6, "effective_density_of_conduction_states_at_300_K_per_cm3": 1.2e+19, "conduction_bottom_at": "Γ", "distance_to_the_next_conduction_band_eV": 1.03, "hole_mass_mₑ": 25, "hole_masses_by_direction_mₑ": {"at 4° from a": 16, "along b": 17, "at 4° from the normal to the ab plane": "over 50"}, "hole_density_of_states_mass_mₑ": 19, "effective_density_of_valence_states_at_300_K_per_cm3": 2.1e+21, "valence_top_at": "zone-boundary point k = (0.5, 0, 0)", "distance_to_the_next_valence_band_eV": 0.0}, "structure": {"cell": {"a": 4.977, "b": 5.993, "c": 7.754, "beta": 109.97}, "sites": [["Cs", "2e", 0.0726, 0.25, 0.2742], ["C", "2e", 0.4915, 0.25, 0.7288], ["O", "4f", 0.3994, 0.061, 0.6909], ["F", "2e", 0.7948, 0.25, 0.8483]], "relaxed_in": "r²SCAN", "starting_structure": "a calculated one, made by putting other elements into a structure from the Materials Project or the Crystallography Open Database and relaxing it with the learned potential PET-OMat"}, "ground_state": {"method": "r²SCAN", "program": "dft", "energy_above_hull_meV_per_atom": 2, "magnetic_order": "none"}, "notes_on_the_results": {"notes": ["Holes, whose edge lies at the zone-boundary point k = (0.5, 0, 0): 16.5 mₑ at 4° from a, 17.4 along b and 240 at 4° from the normal to the ab plane, with a harmonic mean of 24.6. Their density-of-states mass, with all bands and valleys, is 19.4 mₑ. At the edge's own wavevector, the next band lies 0.03 eV lower. Among the states within 0.1 eV of the edge, that vertical distance falls to zero.", "HSE06 puts the valence top at zone-boundary point k = (0.5, 0, −0.5), so the holes' masses may differ from these."]}, "run_times": {"this_property": ["r²SCAN single point with band energies, 2 runs (10 atoms, 54 k-points): 5 s (bands at 1 k-point) and 12 s (bands at 78 k-points) on 4 vCPUs.", "r²SCAN single point with band energies, 4 runs (10 atoms, 54 k-points): from 5 s to 11 s (both of those: bands at 320 k-points) on 16 vCPUs, summing to 30 s.", "BoltzTraP2, band interpolation and Boltzmann transport (10 atoms, 3 bands, 328 irreducible k-points): 4 s on 4 vCPUs (Intel Xeon).", "Together these used 9.4 vCPU-minutes."]}}